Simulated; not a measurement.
{"material": "amorphous Hf₂Si₂O₅N₂", "defect": "interstitial Na", "method": "These results are calculated by density functional theory, in the hybrid HSE06 unless a key names another functional. The film is modelled by 6 periodic cells, with no surface, which were chosen from 12 for a low energy, a wide gap and few dangling bonds. First the learned potential PET-MAD-S 1.6 quenched them from the melt at about 70 K/ps, with springs to keep hot anions from pairing. r²SCAN then aged each by keeping whichever of over 100 local disturbances lowered it, and r²SCAN+rVV10 relaxed it to zero stress. Plain r²SCAN then relaxed its atoms once more. Each site is a random hollow of a cell. The film only relaxes about the defect, and isn't melted or annealed with it, so an impurity that was there during growth may be bonded otherwise. The search can move the defect by a bond or more, and to another place at each charge. Our plane-wave PAW DFT code relaxed each charge at fixed volume and spin, first in r²SCAN (500 eV) from distorted starts and from the neighbouring charges' structures, and then in HSE06 (450 eV) from the best of those, at Γ. Spin–orbit coupling and zero-point motion are left out. Charged cells have Kumagai and Oba's correction, and vertical levels that of Gake et al., both in our own code, with the film's dielectric constants from perturbation theory in r²SCAN, at Γ in one to three of its cells.", "known_error": "In our tests, mostly on vacancies, H and main-group guests in oxides and nitrides, a site's thermodynamic level in HSE06 moved by 0.05 eV in VASP at the same structures (root mean square), by 0.2 in a cell four times as large, and by 0.2 with 60% more starts, which moved a mean of six sites by 0.1. Most hardly moved, and a few by 1 eV or more. Those starts moved HSE06's vertical levels by 0.4 eV, and formation energies in both HSE06 and r²SCAN by 0.2, apart from two sites in Si₃N₄. Where we compared them, HSE06's gaps of such cells lay from about 1.5 eV under measured ones (SiO₂ and AlN) to about 1 over (Nb₂O₅), so whether a level near an edge is in a real film's gap isn't settled.", "check_against_measurements": "We found no measured level of an identified defect in an amorphous nitride. In HSE06, eleven vertical levels in amorphous oxides were 0.9 eV from measured absorption, photoemission and detrapping energies (root mean square), which misses our bar of 0.6, though an absorption also has the attraction that these leave out. The error in a change was 1.2 eV, against 2.1 for predicting none. HSE06's thermodynamic levels in two silicate glasses failed against redox potentials in melts: under 80% of pairs were in order, and changes were worse than predicting none. A melt compensates each charge and these cells don't, and the errors follow the defect's charge, by about 1 eV for each unit.", "definitions": "A level is the Fermi level at which two relaxed charges are equal in energy, whatever barrier lies between them. A vertical level keeps the atoms of its first charge, and has no attraction between electron and hole. Each method's edges are its own highest filled and lowest empty levels of the same cell with nothing added. They can be tail states, and they and the film's own traps can lie on the miscoordinated atoms that a fast quench leaves. U is the level at which a charge gains an electron less that at which it loses one. It is given only at sites where every carrier is on or beside the defect, and the spin on the Na changes in both steps with no bond between anions made or broken, so its mean needn't be the difference of the mean levels. A carrier counts as spread if under about half of it lies in a sphere of 15 atoms' volume. So small a cell can't hold a shallow, hydrogen-like state. A state with no unpaired electron is spin-restricted. Each method has its own state of each charge, which is the lowest that it found, except that one with a spread carrier has to be 0.7 eV lower to count, and one with a carrier trapped elsewhere 0.5 eV. Charges that weren't tried can be lower, as the film itself can trap further carriers. A bond is any contact within 0.45 Å of the covalent radii's sum that no third atom bridges at over 80°. Formation energies have the Fermi level at the method's own valence edge, and exchange atoms with bcc Na. They leave out what the glass itself gained, where undoing the defect shows a gain. If the Na held all the change, its formal valence would be the charge. An atom's spin or share is that in its Voronoi cell.", "charges_tried": ["+1", "0"], "site": "3 of 6", "place_angstrom": [4.66, 2.96, -0.05], "the_host_cells_atoms_by_number_of_bonds_in_r2scan": {"Hf": {"5": 3, "6": 10, "7": 6, "8": 1}, "N": {"3": 8, "4": 12}, "O": {"2": 19, "3": 29, "4": 2}, "Si": {"4": 20}}, "structure_before_relaxing_made_from_the_r2scan_host": {"lattice_angstrom": [[11.173, -0.176, -0.069], [-0.179, 10.905, -0.076], [-0.07, -0.076, 11.481]], "positions_angstrom": {"Hf1": [9.82, 8.28, 0.69], "Hf2": [6.39, 10.63, 3.7], "Hf3": [3.21, 0.43, 2.74], "Hf4": [1.34, 8.07, 3.59], "Hf5": [1.79, 8.19, 10.33], "Hf6": [5.56, 7.29, 6.98], "Hf7": [5.02, 3.92, 2.46], "Hf8": [0.6, 6.17, 7.95], "Hf9": [10.5, 5.46, 2.31], "Hf10": [8.42, 5.91, 7.16], "Hf11": [3.77, 10.14, 5.66], "Hf12": [1.84, 3.45, 2.27], "Hf13": [9.34, 8.34, 8.86], "Hf14": [0.58, 10.73, 4.97], "Hf15": [7.4, 6.37, 3.82], "Hf16": [4.96, 10.08, 8.61], "Hf17": [9.96, 3.58, 8.81], "Hf18": [3.8, 6.68, 1.12], "Hf19": [6.39, 7.44, 10.22], "Hf20": [0.14, 4.32, 5.33], "N21": [3.0, 10.17, 9.88], "N22": [1.26, 10.11, 2.89], "N23": [10.41, 0.23, 6.31], "N24": [4.33, 10.01, 3.67], "N25": [6.77, 5.69, 5.77], "N26": [5.77, 7.52, 0.62], "N27": [3.21, 7.57, 2.92], "N28": [-0.15, 3.75, 3.24], "N29": [8.05, 8.77, 10.76], "N30": [10.16, 4.67, 6.95], "N31": [0.41, 4.94, 9.56], "N32": [5.6, 9.84, 10.6], "N33": [5.9, 3.23, 7.0], "N34": [0.13, 6.4, 4.53], "N35": [2.65, 0.86, 4.87], "N36": [6.21, 8.26, 3.45], "N37": [6.58, 3.26, 1.05], "N38": [10.32, 7.41, 7.2], "N39": [2.17, 6.42, 11.23], "N40": [5.38, 3.5, 9.83], "O41": [4.33, 7.89, 5.35], "O42": [5.39, 3.59, 4.41], "O43": [4.85, 5.0, 0.46], "O44": [5.8, 5.7, 2.91], "O45": [6.05, 0.85, 8.27], "O46": [3.55, 0.02, 7.58], "O47": [10.53, 1.79, 8.65], "O48": [4.35, 5.33, 6.32], "O49": [3.27, 4.53, 8.61], "O50": [7.12, 5.39, 10.91], "O51": [9.33, 2.32, 4.76], "O52": [8.28, 7.71, 2.04], "O53": [7.72, 0.86, 0.13], "O54": [3.26, 2.95, 6.56], "O55": [5.73, 0.74, 5.55], "O56": [3.17, 4.92, 2.18], "O57": [9.19, 3.77, 10.67], "O58": [1.89, 7.54, 8.53], "O59": [3.61, 2.39, 2.49], "O60": [2.57, 3.73, 10.94], "O61": [8.31, -0.14, 4.65], "O62": [9.6, 10.22, 8.66], "O63": [3.36, 8.66, 0.29], "O64": [2.17, 3.65, 4.31], "O65": [8.97, 2.17, 2.0], "O66": [6.62, 1.28, 2.65], "O67": [8.96, 6.23, 9.4], "O68": [0.69, 4.64, 0.92], "O69": [8.75, 5.17, 3.04], "O70": [10.76, 0.79, 3.36], "O71": [9.62, 6.13, 0.47], "O72": [10.89, 8.16, 10.39], "O73": [1.35, 1.44, 1.63], "O74": [0.79, 2.49, 5.97], "O75": [1.96, 9.22, 5.37], "O76": [1.73, 5.15, 6.59], "O77": [4.94, 7.91, 8.85], "O78": [6.12, 5.7, 8.39], "O79": [7.99, 1.48, 6.75], "O80": [5.44, 9.36, 6.83], "O81": [8.77, 7.02, 5.28], "O82": [7.54, 7.78, 7.85], "O83": [10.33, 10.18, 1.06], "O84": [6.92, 9.84, 1.54], "O85": [10.72, 8.76, 4.64], "O86": [3.07, 1.92, 9.27], "O87": [7.95, 4.03, 8.35], "O88": [1.12, 0.15, 8.35], "O89": [0.06, 7.61, 2.02], "O90": [4.17, 0.23, 1.01], "Si91": [2.61, 0.43, 8.86], "Si92": [5.66, 4.38, 5.75], "Si93": [6.31, 4.06, 8.46], "Si94": [2.3, 2.42, 5.38], "Si95": [6.02, 4.16, 11.29], "Si96": [10.72, 0.36, 7.96], "Si97": [0.38, 0.22, 2.14], "Si98": [9.03, 0.92, 5.64], "Si99": [1.39, 4.95, 10.96], "Si100": [10.34, 7.39, 5.42], "Si101": [8.78, 5.3, 10.76], "Si102": [3.14, 4.48, 7.02], "Si103": [9.96, 2.28, 3.25], "Si104": [7.15, 10.2, -0.09], "Si105": [4.07, 10.05, -0.21], "Si106": [6.72, 8.21, 1.81], "Si107": [4.5, 8.25, 3.76], "Si108": [7.47, 1.9, 1.4], "Si109": [3.61, 3.38, 9.73], "Si110": [6.37, 1.56, 6.84], "Na111": [4.66, 2.96, -0.05]}}, "gap_in_hse06_ev": 4.3, "gap_in_r2scan_ev": 3.34, "levels": [{"charges": "+1/0", "above_valence_edge_in_hse06_ev": 3.63, "below_conduction_edge_in_hse06_ev": 0.68, "above_valence_edge_in_r2scan_ev": 2.92, "notes_on_hse06": ["Here a carrier lies mainly on the film's atoms beyond the defect's first neighbours at charge 0, in a trap that the film has anyway or that the defect made."]}], "states_in_hse06": [{"charge": "+1", "unpaired_electrons": 0, "lowest_of_the_charges_tried_at_fermi_levels": "below 3.63 eV", "formation_energy_in_r2scan_ev": -3.61, "correction_included_in_hse06_ev": 0.28, "bonds_of_the_added_Na": "O at 2.33, O at 2.35, O at 2.40, O at 2.47, O at 2.60 Å", "unpaired_electrons_tried_in_either_method": [0], "starts": {"HSE06": 1, "r²SCAN": 7}, "largest_force_ev_per_angstrom": 0.013, "relaxed_positions_of_atoms_that_moved_over_0.15_angstrom": {"O47": [10.34, 1.79, 8.65], "Na111": [8.21, 1.24, -2.12]}}, {"charge": "0", "unpaired_electrons": 1, "carriers": "some trapped elsewhere in the film", "lowest_of_the_charges_tried_at_fermi_levels": "above 3.63 eV", "formation_energy_in_r2scan_ev": -0.69, "bonds_of_the_added_Na": "O at 2.34, O at 2.35, O at 2.40, O at 2.47, O at 2.60 Å", "atoms_with_most_spin": [{"atom": "Hf6", "spin": 0.62, "from_the_added_atom_angstrom": 6.0, "bonds": "O at 2.10, O at 2.10, O at 2.17, O at 2.21, O at 2.32, N at 2.48, O at 2.69 Å"}], "unpaired_electrons_tried_in_either_method": [1], "starts": {"HSE06": 2, "r²SCAN": 16}, "largest_force_ev_per_angstrom": 0.008, "relaxed_positions_of_atoms_that_moved_over_0.15_angstrom": {"Hf6": [5.35, 7.18, 6.91], "Hf17": [10.02, 3.71, 8.76], "O47": [10.33, 1.83, 8.6], "O48": [4.36, 5.21, 6.19], "O67": [9.12, 6.13, 9.39], "O80": [5.29, 9.28, 6.83], "O82": [7.63, 7.8, 8.19], "O88": [1.09, 0.28, 8.45], "Na111": [8.22, 1.24, -2.13]}}]}